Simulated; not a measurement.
{"formula": "SrGe2As2", "space_group": "R-3m", "property": "relaxed structure and formation energy", "method": {"name": "r²SCAN+rVV10", "program": "dft", "known_error": "On layered crystals in our tests, it missed measured formation enthalpies by 0.08 eV per atom and volumes by 1.9% on average. Its competing phases and elements may have used any of our builds. Put on one zero, their energies agreed within 0.13 meV per atom in nine of ten, but about one magnetic run in fifty ended in another state."}, "notes": ["A learned potential took the relaxation's first steps, and DFT finished it. No distortion of lower symmetry was looked for, except any that an order of spins or orbitals brings, so the crystal may be unstable against one.", "The hull is built from a list of measured and predicted phases of these elements, in the same method. Most of those were relaxed by a learned potential and then loosely by DFT, which in a few left the potential's cell as it was."], "caution": "Some of these results are doubtful; see the notes after them.", "structure": {"cell": {"a": 4.002, "c": 25.592}, "sites": [["Sr", "3a", 0, 0, 0], ["Ge", "6c", 0, 0, 0.2051], ["As", "6c", 0, 0, 0.4143]], "relaxed_in": "r²SCAN+rVV10", "before_relaxation": {"source": "a calculated one from the Alexandria database", "space_group": "R-3m", "cell": {"a": 4.059, "c": 25.901}, "sites": [["Sr", "3a", 0, 0, 0], ["Ge", "6c", 0, 0, 0.2056], ["As", "6c", 0, 0, 0.4138]]}}, "values": {"formation_energy_eV_per_atom": -0.482, "energy_above_hull_meV_per_atom": 113, "cohesive_energy_eV_per_atom": 3.72, "band_gap_eV": 0.0, "states_at_fermi_level_per_eV_per_atom": 0.015, "unenhanced_sommerfeld_coefficient_mJ_per_K2_per_mol_of_atoms": 0.03, "density_g_per_cm3": 5.37, "volume_Å3_per_atom": 23.67, "magnetic_order": "none", "dimensions_of_bonding": 2, "is_polar": false, "nearest_neighbours_Å": {"Ge–As": 2.61, "Sr–As": 3.1}, "neighbours": {"Sr": "6 As at 3.10 Å [SrAs₆ octahedron, angles 80 to 100°]", "Ge": "3 As at 2.61 Å and 3 Ge at 3.04 Å", "As": "3 Ge at 2.61 Å and 3 Sr at 3.10 Å"}, "lowest_mixture_of_other_formulas": [{"formula": "Sr3Ge2As4", "space_group": "P2_1/c", "share_of_atoms": 0.6, "formation_energy_eV_per_atom": -0.968, "structure_is_from": "the Materials Project"}, {"formula": "GeAs", "space_group": "C2/m", "share_of_atoms": 0.267, "formation_energy_eV_per_atom": -0.056, "structure_is_from": "the Materials Project"}, {"formula": "Ge", "share_of_atoms": 0.133}], "energy_above_that_mixture_meV_per_atom": 113}, "notes_on_the_results": {"notes": ["The states at the Fermi level are averaged over about 0.1 eV. The mesh of k-points doesn't resolve so few, so they and the Sommerfeld coefficient are only rough.", "Through its 6 As, Sr shares edges with 6 Sr and 6 Ge, and corners with 6 Ge. Through its 3 As, Ge shares edges with 3 Sr, and corners with 3 Sr and 6 Ge (Ge–As–Ge 100°).", "The strongest bonds, judged by their lengths, form layers, and the shortest contact between those is Ge–Ge at 3.04 Å.", "The formation energy is relative to fcc Sr (ferromagnetic in r²SCAN+rVV10, unlike the real metal; the moments lower that metal by about 8 meV per Sr atom), diamond Ge and grey As.", "Another structure of this formula, one built by analogy with a form of BaGe₂As₂, in space group P4_2mc, lies 85 meV per atom below the crystal. That structure has a formation energy of −0.567 eV per atom and 25.0 Å³ per atom, and is listed with 20 atoms in its primitive cell. On its own mesh of k-points, that structure's gap is 0.3 eV in r²SCAN+rVV10 (a full calculation, which looks between those k-points, may find it up to 1 eV narrower, or closed).", "The relaxed crystal is itself among the listed phases, one built by analogy with a form of SrSn₂As₂.", "No moments survive from a start with parallel spins.", "Any gap is under 0.05 eV, as the valence and conduction bands touch or nearly do.", "Its bands, in r²SCAN+rVV10, touch or overlap only slightly, and that functional can close a real gap."]}, "run_times": {"relaxation_and_ground_state": ["The learned potential PET-MAD, first guess at the structure, which DFT may not use (5 atoms): 15 s on 4 vCPUs (AMD EPYC).", "r²SCAN+rVV10 single point, 3 runs (5 atoms): from 9 s (338 k-points, light settings) to 14 s (338 k-points, spin-polarised, light settings) on 4 vCPUs (Intel Xeon), summing to 34 s.", "r²SCAN+rVV10 relaxation (5 atoms, 392 k-points, 6 steps): 22 s on 4 vCPUs (Intel Xeon).", "r²SCAN+rVV10 relaxation (5 atoms, 800 k-points, 2 steps): 12 s on 16 vCPUs (Intel Xeon).", "r²SCAN+rVV10 single point with band energies, 2 runs (5 atoms, 400 k-points): 5 s (bands at 6 k-points) and 19 s (bands at 213 k-points) on 4 vCPUs (Intel Xeon).", "r²SCAN+rVV10 single point with band energies (5 atoms, 400 k-points, bands at 610 k-points): 5 s on 16 vCPUs (AMD EPYC).", "Together these used 11 vCPU-minutes."]}}